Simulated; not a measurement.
{"formula": "SrGeO3", "space_group": "Pm-3m", "property": "a first look at the mean thermal expansion and, from orthorhombic up, each axis's", "method": {"name": "quasi-harmonic phonons in a learned potential, starting from the crystal as relaxed in r²SCAN", "program": "the learned potential PET-OMat", "settings": {"potential": "PET-OMat"}, "in_general": "The potential, not DFT, relaxes the crystal, whose phonons are calculated with it pulled and pushed. Grüneisen's relation gives the expansion, at the volume of 0 K. A potential's phonons can change erratically with strain. Which axis expands most is often wrong. The potential gives the forces and stresses. Our own scripts relax the crystal and take its compliance and force constants by finite differences, phonopy interpolates those, and the scripts sum over the modes."}, "caution": "Some of these results are doubtful; see the notes after them.", "values": {"mean_linear_thermal_expansion_at_300_K_by_a_learned_potential_in_10⁻⁶/K": null, "mean_linear_thermal_expansion_from_300_to_1000_K_by_a_learned_potential_in_10⁻⁶/K": null, "mean_Grüneisen_parameter_at_300_K_by_a_learned_potential": null, "thermal_pressure_coefficient_at_300_K_by_a_learned_potential_in_MPa/K": null, "Reuss_bulk_modulus_at_300_K_by_a_learned_potential_in_GPa": null, "heat_capacity_at_constant_pressure_at_300_K_by_a_learned_potential_in_J/(K·mol_of_atoms)": null, "thermal_expansion_along_a_at_300_K_by_a_learned_potential_in_10⁻⁶/K": null, "thermal_expansion_along_b_at_300_K_by_a_learned_potential_in_10⁻⁶/K": null, "thermal_expansion_along_c_at_300_K_by_a_learned_potential_in_10⁻⁶/K": null}, "structure": {"cell": {"a": 3.803}, "sites": [["Sr", "1a", 0, 0, 0], ["Ge", "1b", 0.5, 0.5, 0.5], ["O", "3c", 0, 0.5, 0.5]], "relaxed_in": "r²SCAN", "starting_structure": "a measured one from the Crystallography Open Database"}, "notes_on_the_results": {"notes": ["Thermal expansion, quasi-harmonic to first order, in the learned potential PET-OMat, which learned PBE: not settled, since on a structure that the potential relaxed and DFT didn't, the crystal's phonons, averaged over its pulls and pushes, have an imaginary mode of 51i cm⁻¹ at q = (0.47, 0.47, 0.47), which has 100% of its kinetic energy on O. It may be unstable, or turn so under a slight strain, but a potential can also invent such a mode. Here q is in the reciprocal axes of the conventional cell."]}, "run_times": {"this_calculation": ["The learned potential PET-OMat, relaxation (5 atoms): 8 s on 4 vCPUs (Intel Xeon).", "The learned potential PET-OMat, relaxation, and quasi-harmonic phonons in supercells (5-atom unit cell): 29 s on 4 vCPUs (Intel Xeon).", "Together these used 2.5 vCPU-minutes."]}}